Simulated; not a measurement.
{"subject": "Segregation of B as an interstitial to the coincidence interface of Si-terminated CoSi2(111) with β-Si3N4(0001)", "series": ["Guests as interstitials at the coincidence interface of Si-terminated CoSi2(111) with β-Si3N4(0001), in which the guest changes", "B as an interstitial at the interfaces of CoSi2 (fluorite), in which the other material or the faces that meet changes"], "method": "Plane-wave PAW r²SCAN, at a cutoff of 510 eV, with no spin–orbit coupling, zero-point energy or entropy. The periodic cell has 116 sites and one guest for every 0.49 nm² of the interface, 7.5 Å from its images. Its size is fixed, and its second interface, whose atoms are held, is 15.3 Å away across the CoSi2. The learned potential PET-MAD proposed forms at the interface from 61 starts. r²SCAN relaxed 9 of those forms, mostly the likeliest to be lowest. The perfect crystal, in a cell of 96 sites, was searched likewise. The potential also started the guest on the host's sites, with that atom pushed into a hole or onto the face, and in further holes. Forms that DFT found lower from those are included. Throughout, the perfect crystal included, the guest is an added atom. It may prefer another sort of site, which isn't compared here. A guest beside a vacancy wasn't tried, and a large one may lie lower there. Nor was it tried on the sites of the Si3N4 or inside that, where it may lie lower. Relaxations ran to 0.015 eV/Å, looser than the program's default, on 6 k-points with a Gaussian smearing of 0.25 eV. Each energy is a single point on 42 k-points, at a smearing of 0.15 eV, with a search for lower electronic states, extrapolated to no smearing. In those the program solves a few k-points and interpolates to the rest, which isn't its default, and the search's trials take a coarser mesh. The other cells' meshes are about as dense. The other methods are such single points on r²SCAN's lowest structures, scaled to their own volume of CoSi2: PBEsol (480 eV, lengths × 0.9993) and RPBE (480 eV, lengths × 1.0144). Neighbours are an element's atoms up to 1.25 times as far as its nearest. A Bader charge is left out where the program warned that the basins are ill-defined. A segregation energy is a form's energy less that of the guest's lowest form in the perfect crystal, so a negative one means that the interface binds it. Whether the guest would dissolve or precipitate isn't tested.", "known_errors": "In our tests on 6 cases at interfaces, twice the area moved the lowest segregation energy by 0.04 eV on average (8% of the mean size, and at most 0.11 eV), and the change in the work of separation by 0.07 eV on average (8% of the mean size, and at most 0.18 eV). Harder searches on other potentials found a form over 0.05 eV lower, in the bulk or at the interface, in none of 20 random cases, and on the faces in 4 of 20. None of those tests had a compound wire or SiO2. An added guest in a conducting compound has many forms. ", "lab_check": "Too few measurements could be compared to pass or fail our segregation energies at interfaces. Against the only one, a loosely measured enthalpy at Al's interface with Al₂O₃, r²SCAN bound the guest too weakly, by 57% of the measured size.", "clean_interface": {"method": "r²SCAN", "surface_cells_of_wire_and_partner": [4, 1], "angle_between_their_shortest_lattice_vectors_deg": 0.0, "wire_strain_percent": 0, "partner_principal_strains_percent": [-1.2, -1.2], "wire_thickness_A": 15.3, "partner_thickness_A": 11.9, "wire_atoms_in_a_full_layer": 12, "wire_atoms_added_at_the_interface": 0, "wires_outer_layers": [{"atoms": 12, "spacing_from_the_partners_first_layer_A": 2.38}], "pairs_across_the_interface": {"Co-N": {"shortest_A": 2.93}, "Co-Si": {"shortest_A": 2.3, "within_2.84_A": {"pairs_per_nm2": 6.1, "mean_A": 2.3}}, "Si-N": {"shortest_A": 1.77, "within_2.18_A": {"pairs_per_nm2": 8.2, "mean_A": 1.8}}, "Si-Si": {"shortest_A": 2.6, "within_2.66_A": {"pairs_per_nm2": 6.1, "mean_A": 2.6}}}, "a_layer_of_the_wire": "It has 3 planes, over which its values are means. The outermost plane is 1.64 Å from the partner's first layer.", "work_of_separation_J_m2": 3.08, "work_of_parting_one_layer_within_the_wire_J_m2": 3.13, "found_by": "learned potentials' searches over translations and the number of the wire's formula units, with the lowest forms relaxed in r²SCAN. The orientation and termination were chosen, and the interface was kept sharp."}, "doubts": ["Some of these results are doubtful; see the notes after them."], "in_the_perfect_crystal": [{"form": "on a site of Co, whose atom it has pushed into a hole", "r²SCAN": {"site_without_the_guest": {"neighbours": "8 Si at a mean 2.30 Å", "Voronoi_volume_A3": 10.6}, "guest_to_the_pushed_atom_A": 4.66, "guest_to_neighbours_A": {"Si": [2.19, 2.24, 2.27, 2.28, 2.28, 2.32, 2.32, 2.32]}, "guest_Voronoi_volume_A3": 10.2, "largest_move_of_the_host_but_for_the_pushed_atom_A": 0.17, "guest_Bader_charge_e": -1.62}}, {"form": "interstitial", "r²SCAN": {"nearest_site_of_the_clean_cell_A": 1.35, "guest_to_neighbours_A": {"Si": [1.87, 2.27, 2.27, 2.27], "Co": [2.05, 2.05, 2.05]}, "guest_Voronoi_volume_A3": 9.2, "largest_move_of_the_host_A": 0.52, "guest_Bader_charge_e": -0.97, "above_the_lowest_eV": 1.61}}], "at_the_interface": [{"form": "on a site of Co, whose atom it has pushed into a hole, 1.7 Å from the plane", "such_places_per_nm2": 2.04, "r²SCAN": {"site_without_the_guest": {"neighbours": "7 Si at a mean 2.32 Å", "Voronoi_volume_A3": 12.5}, "guest_to_the_pushed_atom_A": 4.63, "guest_to_neighbours_A": {"Si": [2.17, 2.29, 2.29, 2.29, 2.32, 2.32, 2.32]}, "guest_Voronoi_volume_A3": 12.0, "largest_move_of_the_host_but_for_the_pushed_atom_A": 0.25, "guest_Bader_charge_e": -1.36, "segregation_energy_eV": -0.03}}, {"form": "interstitial, on the plane", "such_places_per_nm2": 6.13, "r²SCAN": {"nearest_site_of_the_clean_cell_A": 1.44, "guest_to_neighbours_A": {"N": [1.4], "Co": [1.82]}, "guest_Voronoi_volume_A3": 10.7, "largest_move_of_the_host_A": 0.92, "segregation_energy_eV": 0.29}}, {"form": "interstitial, 0.4 Å from the plane, towards the Si3N4", "such_places_per_nm2": 6.13, "r²SCAN": {"nearest_site_of_the_clean_cell_A": 1.72, "guest_to_neighbours_A": {"N": [1.5, 1.74], "Co": [1.93]}, "guest_Voronoi_volume_A3": 9.8, "largest_move_of_the_host_A": 0.35, "guest_Bader_charge_e": 0.99, "segregation_energy_eV": 0.34}}, {"form": "interstitial, 1.0 Å from the plane", "such_places_per_nm2": 6.13, "r²SCAN": {"nearest_site_of_the_clean_cell_A": 1.55, "guest_to_neighbours_A": {"Co": [1.84, 2.03], "Si": [1.93, 1.94, 2.1]}, "guest_Voronoi_volume_A3": 10.3, "largest_move_of_the_host_A": 0.39, "guest_Bader_charge_e": -1.72, "segregation_energy_eV": 0.47}}, {"form": "interstitial, 0.3 Å from the plane", "such_places_per_nm2": 6.13, "r²SCAN": {"nearest_site_of_the_clean_cell_A": 1.92, "guest_to_neighbours_A": {"N": [1.61], "Co": [1.96, 2.21], "Si": [2.06, 2.17, 2.26, 2.48]}, "guest_Voronoi_volume_A3": 9.2, "largest_move_of_the_host_A": 0.35, "guest_Bader_charge_e": -0.09, "segregation_energy_eV": 0.48}}, {"form": "interstitial, 0.9 Å from the plane", "such_places_per_nm2": 2.04, "r²SCAN": {"nearest_site_of_the_clean_cell_A": 1.39, "guest_to_neighbours_A": {"Si": [1.89, 2.35, 2.35, 2.35], "Co": [2.1, 2.1, 2.1]}, "guest_Voronoi_volume_A3": 11.0, "largest_move_of_the_host_A": 0.5, "guest_Bader_charge_e": -1.01, "segregation_energy_eV": 0.78}}], "lowest_form": {"segregation_energy_eV": {"r²SCAN": -0.03, "PBEsol": 0.02, "RPBE": 0.11}, "agreement": "In RPBE the guest prefers the bulk. In r²SCAN and PBEsol the value is within 0.05 eV of zero. They span 0.14 eV, or 127% of the largest."}, "cohesion": {"method": "The cell is parted between its two materials by 13 Å of vacuum, with a dipole correction, and relaxed. The change in the work of separation is the guest's energy on the faces less that in its lowest form at the interface (Rice and Wang's measure), so a positive one strengthens it and a negative one embrittles it. This is ideal brittle parting, with no plasticity, and it matters only as far as the guest gathers there. r²SCAN relaxed 4 of the potential's forms on the faces. The two materials stay joined at the cell's second interface.", "lab_check": "This sort missed its lab check, of the sign of a guest's effect on adhesion. With the guest in the lowest form that counted on either face, r²SCAN (in some cases r²SCAN+rVV10) had the right sign in 12 of 13 cases where it lowers a measured adhesion, and in 6 of 11 where it raises one (3 of 11 before we found values on oxides' faces unsound, and stopped counting them). With the guest kept on the wire's face those were 9 of 13 and 9 of 11. Most of the measurements are loose, and a bare face can be far more reactive than a real one.", "doubts": ["Some of these results are doubtful; see the notes after them."], "with_the_guest_on_the_face_of_the_wire": {"form": "added, 0.2 Å beyond the outermost plane of the face of CoSi2", "r²SCAN": {"guest_to_neighbours_A": {"Si": [1.97, 2.21, 2.21, 2.21], "Co": [2.23, 2.23, 2.23]}, "largest_move_of_the_host_A": 0.29, "guest_Bader_charge_e": -0.97, "change_in_work_function_eV": -0.45, "segregation_energy_eV": -0.27}, "change_in_work_of_separation_eV_per_guest": {"r²SCAN": -0.24, "PBEsol": -0.25, "RPBE": -0.31}, "on_another_form": "In PBEsol the change is that of another of r²SCAN's forms there, which lies lower in that method."}, "with_the_guest_on_the_face_of_the_other_material": {"form": "added, 0.3 Å beyond the outermost plane of the face of Si3N4", "r²SCAN": {"guest_to_neighbours_A": {"N": [1.28]}, "largest_move_of_the_host_A": 0.97, "guest_Bader_charge_e": 0.73, "change_in_work_function_eV": -0.48}}, "notes_on_the_results": {"doubts": ["Relaxed again without the guest, the host of the form on the Si3N4 ends in another form, 0.19 eV below the clean parted cell in r²SCAN. The guest's energies there count from that host. If it takes that form only once the guest has gone, they're too high by as much.", "So its faces are metastable, and the value of a guest that disturbs them is unsure by up to about 0.8 eV.", "The bare Si3N4 is rough and soft. "]}}, "structure": {"about": "The lowest form at the interface, relaxed in r²SCAN, in Å, from the guest outwards. The interface is normal to z.", "cell": [[7.517, 0.0, 0.0], [-3.759, 6.51, 0.0], [3.759, -2.17, 27.273]], "atoms": "B 0.00 0.00 0.00; Si 0.00 0.00 -2.17; Si -0.17 2.15 0.77; Si 1.95 -0.93 0.77; Si -1.78 -1.22 0.76; Si -1.82 1.19 -0.81; Si 1.94 0.98 -0.82; Si -0.12 -2.17 -0.82; N 2.29 -0.29 2.38; N -0.90 2.13 2.38; N -1.40 -1.85 2.38; Co 1.76 3.05 0.01; Co 1.76 -3.05 0.01; Co -3.52 0.00 0.01; Co -1.80 1.10 -3.08; Co -0.05 -2.11 -3.08; Co 1.85 1.01 -3.08; N 0.00 0.00 3.85; Si -0.15 1.69 3.84; Si 1.53 -0.73 3.84; Si -1.40 -0.97 3.84; Si 2.12 2.96 2.28; Si 1.50 -3.32 2.28; Si -3.63 0.36 2.28; Si -3.76 2.17 0.44; Si -3.71 -0.02 -2.32; Si 3.76 -2.17 -0.76; Si 0.03 2.26 -3.83; Si -1.97 -1.11 -3.83; Si 1.95 -1.15 -3.83; Si -1.89 3.31 -2.31; Co 0.00 0.00 -4.63; N 1.40 2.43 3.78; N 1.40 -2.43 3.78; N -2.81 -0.01 3.79; N -3.76 2.17 2.30; Co 3.76 -2.17 -3.06; N 2.37 -0.25 5.28; N -0.98 2.18 5.28; Si -3.76 2.17 -3.84; N -1.41 -1.94 5.28; Si 1.95 1.12 -5.42; Si -1.96 1.13 -5.41; Si -0.01 -2.26 -5.42; Si 1.38 -3.34 5.26; Co 0.00 2.12 -6.12; Co 1.83 -1.07 -6.12; Co -1.84 -1.06 -6.12; Si 3.93 0.46 5.26; N -0.01 0.00 6.75; N -3.76 2.17 5.25; Si -5.68 3.21 -2.32; Si 3.75 -2.17 -5.40; Si 1.57 -0.68 6.75; Si -0.20 1.70 6.75; Si -1.38 -1.03 6.75; Si 0.00 0.00 -7.04; N 1.37 2.40 6.72; N 1.39 -2.40 6.72; N -2.78 -0.02 6.72; Co -3.76 2.17 -6.18; Si -3.76 -0.02 -6.94; Si -1.88 3.26 -6.94; N 2.38 -0.24 8.20; N -1.00 2.18 8.20; N -1.40 -1.95 8.20; Si -0.04 2.16 -8.46; Si 1.88 -1.06 -8.46; Si -1.86 -1.11 -8.46; Si 5.95 -3.65 5.26; Si 1.37 -3.32 8.18; Si 3.95 0.46 8.18; N -3.77 2.17 8.18; Co -0.01 0.00 -9.28; Si -3.76 2.16 -8.47; Si -5.65 3.25 -6.94; N -0.01 0.00 9.68; Si 1.56 -0.69 9.67; Si -0.20 1.70 9.67; Si -1.39 -1.02 9.67; Co -3.72 -0.01 -9.23; Co -1.91 3.29 -9.23; N 1.37 2.41 9.65; N 1.40 -2.40 9.65; N -2.79 -0.02 9.65; Si 1.89 1.03 -10.02; Si -1.85 1.12 -10.02; Si -0.06 -2.16 -10.02; Si 5.94 -3.67 8.18; Si 3.75 -2.18 -9.94; Co -5.67 3.21 -9.23; N 2.35 -0.25 11.14; N -0.98 2.16 11.14; N -1.40 -1.93 11.14; Si -0.01 -0.01 -11.61; Si 1.38 -3.36 11.09; Si 3.91 0.47 11.09; N -3.77 2.16 11.09; Si -3.60 0.00 -11.51; Si -1.98 3.39 -11.51; Co 1.99 0.84 -12.36; Co -1.74 1.30 -12.36; Co -0.28 -2.16 -12.36; N -0.01 -0.01 12.65; Si 1.64 -0.77 12.65; Si -0.17 1.81 12.65; Si -1.50 -1.05 12.65; N 1.41 -2.47 12.53; Co 3.75 -2.18 -12.19; Si 5.96 -3.64 11.09; Si -5.73 3.10 -11.51; Si 0.19 2.17 -13.12; Si 1.77 -1.26 -13.12; Si -1.99 -0.92 -13.12; N 4.67 0.00 12.53; Si -3.77 2.16 -12.76; N 5.17 -4.06 12.53"}, "notes_on_the_results": {"doubts": ["In a form that counts in the perfect crystal, the pushed Co atom lies 4.7 Å from the guest. So they're nearly two separate defects, which in our tests of CoSi2 gained nothing by parting further.", "This cell is only 7.5 Å wide, so its energies depend on the coverage. ", "In a form that counts at the interface, the pushed Co atom lies 4.6 Å from the guest. So they're nearly two separate defects, which may gain more by parting further than was allowed."]}, "run_times": ["relaxations with the learned potential PET-MAD, which propose the guest's sites, 4 runs (96 to 116 atoms): 114 to 468 s each on 16 vCPUs (AMD EPYC, Intel Xeon).", "r²SCAN relaxation, 30 runs (96 to 117 atoms): 70 to 468 s each on 8 vCPUs (AMD EPYC, AMD EPYC 9755, Intel Xeon).", "r²SCAN single point, with a search for lower electronic states, in the DFT code, 10 runs (96 to 117 atoms): 429 to 2,483 s each on 8 vCPUs (AMD EPYC, Intel Xeon).", "PBEsol stresses of the perfect crystal, for its lattice, in the DFT code (3 atoms): 6 s on 16 vCPUs (AMD EPYC).", "PBEsol single point, with a search for lower electronic states, in the DFT code, 4 runs (96 to 117 atoms): 275 to 503 s each on 8 vCPUs (AMD EPYC).", "RPBE stresses of the perfect crystal, for its lattice, in the DFT code (3 atoms): 6 s on 16 vCPUs (AMD EPYC).", "RPBE single point, with a search for lower electronic states, in the DFT code, 4 runs (96 to 117 atoms): 225 to 455 s each on 8 vCPUs (AMD EPYC).", "r²SCAN single point, with a search for lower electronic states, in the DFT code (116 atoms): 40 s on one H200.", "r²SCAN single point, with a search for lower electronic states, in the DFT code, 5 runs (116 to 117 atoms): 34 to 76 s each on one H100.", "r²SCAN single point, with a search for lower electronic states, in the DFT code (117 atoms): 571 s on 16 vCPUs (AMD EPYC).", "PBEsol single point, with a search for lower electronic states, in the DFT code, 3 runs (116 to 117 atoms): 21 to 29 s each on one H100.", "RPBE single point, with a search for lower electronic states, in the DFT code, 3 runs (116 to 117 atoms): 23 to 27 s each on one H100.", "PBEsol single point, with a search for lower electronic states, in the DFT code (117 atoms): 447 s on 16 vCPUs (Intel Xeon).", "PBEsol single point, with a search for lower electronic states, in the DFT code (116 atoms): 23 s on one H200.", "RPBE single point, with a search for lower electronic states, in the DFT code (117 atoms): 227 s on 16 vCPUs (AMD EPYC).", "RPBE single point, with a search for lower electronic states, in the DFT code (116 atoms): 22 s on one H200."]}